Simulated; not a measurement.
{"formula": "InAl2P3", "space_group": "Cc", "property": "point defect", "of": {"defect": "In on Al's site", "site": ["Al", "4a", 0.0007, 0.2535, 0.5006]}, "method": {"name": "HSE06 supercell at one k-point, with the atoms held where r²SCAN left them after a search in PBEsol, and corrected for its size", "program": "VASP 6.6.1, with our DFT code for the band gap and the permittivities, and pydefect 0.10.1 for the correction", "known_error": "This sort of defect wasn't checked systematically, but donors' levels deeper than 0.1 eV were 0.3 eV from measured ones on average, and anion vacancies' 0.5 eV."}, "notes": ["VASP then ran HSE06 on one of the defect's structures and on the perfect cell, with the atoms held. Those are the states that were stable in r²SCAN or might become so, and the hybrid hasn't tested any other charge. The valence-band top is the perfect cell's highest level, moved by r²SCAN's step from its k-point to the true top, and the gap of 2.3 eV is HSE06's by our DFT code.", "An electron that might trap itself beside it wasn't sought. Only the nearest neighbours are listed, so longer bonds may be left out.", "The remaining notes are on the crystal's structure and ground state.", "The gap in r²SCAN is typically 20 to 30% too narrow, by our tests."], "structure": {"cell": {"a": 6.87, "b": 11.917, "c": 6.865, "beta": 109.34}, "sites": [["In", "4a", 0, 0.0863, 0], ["Al", "4a", 0.0002, 0.4172, 1], ["Al", "4a", 0.0007, 0.2535, 0.5006], ["P", "4a", 0.1067, 0.4179, 0.3672], ["P", "4a", 0.1331, 0.2609, 0.869], ["P", "4a", 0.137, 0.093, 0.3906]], "relaxed_in": "r²SCAN", "starting_structure": "a calculated one from the Alexandria database"}, "values": {"host_band_gap_eV": 2.32, "stable_charges": [0], "transition_levels": []}, "ground_state": {"method": "r²SCAN", "program": "our DFT code", "energy_above_hull_meV_per_atom": 3, "magnetic_order": "none"}, "notes_on_the_results": {"notes": ["Charges from +2 to −2 were calculated, in a supercell of 48 atoms whose images lie 10.5 Å apart. There, at one mean-value k-point, away from Γ, VASP relaxed 15 defect structures with PBEsol, and then, with r²SCAN, the best at each charge that the defect held. A relaxation stops, often at its first step in the second functional, once it is predicted to gain under 4 meV more in the first or 8 meV in the second, and that gain is counted. One that runs out of steps may have up to 50 meV left. The size correction (after Kumagai and Oba) uses a static permittivity of 10.4 to 10.5 by axis. Of two sites it is on the one that is lowest at a charge of 0, by 0.03 eV in PBEsol. Its other charges were started only there, and on another site its levels may differ.", "The defect is neutral at every Fermi level, with no level found in the gap. No positive state was found to be stable in the gap. No negative state was found to be stable in the gap.", "Counting from the valence-band top, the study from r²SCAN's energies, in the same gap, has no level in the gap.", "At a charge of 0, it has 4 P at 2.52 to 2.55 Å, where Al had 4 P at 2.36 to 2.39 Å."]}, "run_times": {"this_property": ["Our DFT code, r²SCAN single point (12 atoms, 36 k-points): 9 s on 4 vCPUs (Intel Xeon 6975P-C).", "Our DFT code, HSE06 single point (12 atoms, 36 k-points): 42 s on 16 vCPUs (AMD EPYC).", "Our DFT code, r²SCAN single point with band energies (12 atoms, 80 k-points, bands at 4 k-points): 13 s on 4 vCPUs (Intel Xeon Platinum 8375C).", "Our DFT code, r²SCAN DFPT Γ-point phonons, permittivity and Born charges with their ground state (12 atoms, 4×4×4 k-mesh, 6×6×6 k-mesh for the density and further k-points of its own for the field's response): 7 s on one H100 GPU.", "pydefect, finite-size charge corrections, 13 runs: 2 s each on 4 vCPUs, summing to 26 s.", "Its runs, timed or not, include those on the perfect crystal, and the semilocal search for the defect's structures."]}}